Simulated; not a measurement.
{"property": "core-level binding energies and their shifts (XPS)", "surface": "bare RuAl(110)", "species": "BCl3 (boron trichloride), after a reaction on the surface. It is split into BCl2 (bonded to the surface's Ru) and Cl (bonded to the surface's Al and Ru). Within the adsorbate 1 B–Cl bond opened.", "structure_from": "r²SCAN+rVV10 in our DFT code relaxed it, after a search with a learned potential. That search was for the whole adsorbate and met this product on the way, so other products may lie lower, and the barrier to it wasn't calculated. In that functional it lies at -2.76 eV from the clean slab and the free adsorbate.", "series": ["Core levels of the products of the adsorption of chlorinating gases on bare RuAl(110), changing the gas", "Core levels of the products of the adsorption of compounds of B on bare RuAl(110), changing the ligands", "Core levels of the products of the adsorption of the compounds MCl3 on bare RuAl(110), changing the central atom M", "Core levels of the products of the adsorption of BCl3 on bare silicides and aluminides, changing the compound"], "slab": "The slab was cut from the bulk crystal, with 4 atomic layers. The lowest 2 are held at the bulk's places. Here its cell has 32 Ru, 32 Al, B and 3 Cl in all, on 1.00 nm², which makes 1.00 of the added species per nm².", "definition": "A binding energy is the energy that takes one electron out of that atom's core shell, with the other electrons relaxed and the nuclei held, as in the main line of an X-ray photoelectron spectrum (XPS). It counts from the Fermi level. For a shift from a gas, the clean face's work function is added. A shift is this line less the other, so that a positive one is a higher binding energy. Its initial-state part is the change in the depth of the shell's Kohn–Sham level without a hole, and its final-state part is the rest, which is negative where the hole is better screened. Satellites, multiplets and vibrations are left out.", "method": "Plane-wave PAW DFT in VASP 6.6.1, in r²SCAN, RPBE and PBEsol, all on that one structure, with a cutoff of 450 eV, real-space projectors, Gaussian smearing of 0.15 eV, a Γ-centred 3×3 mesh, and the Coulomb kernel cut off across the vacuum. The PAW files are Ru, Al_GW, B and Cl_GW. Each energy is the difference of two self-consistent total energies, with and without the hole (ΔSCF). The hole is spherical and has no spin, and the rest of the core is frozen. The runs have no spin. The electron goes to the Fermi level. Our own classical correction, for a charge and its mirror image with the calculated dipole, takes out the repulsion of the hole's periodic images. Charges are Bader's, from critic2, and count the hole's own. They're only a rough guide to a shift, since a hole makes its atom's basin swell, and the border between two atoms of one element moves easily. So a species' gain of Bader electrons overstates what the hole draws from the slab, most of all where its atom is bonded to the surface. A bond here is a distance within about 0.4 Å of the sum of two covalent radii.", "scale": "The calculation gives only differences, so each functional is made to match one measured line of each element, which no shift depends on: B 1s at 199.98 eV in BCl3 gas (as given by Beach, 1985); Cl 2p3/2 at 207.39 eV in HCl gas (as given by Beach, 1985); Ru 3d5/2 at 280 eV from the Fermi level in ruthenium (as given by the X-Ray Data Booklet); Al 2p3/2 at 72.7 eV from the Fermi level in aluminium (as given by Preobrajenski et al., 2021).", "known_errors": "Our lab check was on faces of metals, clean and with atoms or small molecules. r²SCAN missed 19 measured shifts of the substrate's own top atoms by 0.07 eV on average, or 20% of their mean size (RPBE by 0.06 eV and PBEsol by 0.06 eV), and by 0.1 at most, and had the right sign in 15 of the 15 of 0.2 eV or more. It missed 34 binding energies by 0.20 eV on average, or 0.05% (RPBE by 0.26 eV and PBEsol by 0.27 eV), and by 0.7 at most. In a change of those from one species or surface to another it missed by 0.29 eV, or 23% of the changes' mean size. That met our own marks. It had no case like this one, with such a species on this sort of substrate, so these values' errors may be larger. The scale of Ru and Al is set in a metallic crystal, and carries over to other materials less well. On such scales r²SCAN's binding energies of gases were off from measurements by -0.1 to +0.1 eV for Sn, -1.2 to -0.3 eV for Ti, -1.1 to -0.3 eV for Cr, +0.3 to +0.4 eV for Fe and +0.2 to +0.9 eV for Co (at most 0.3%), and no other element was tested. A distance between such a line and another element's has that error too, and shifts between like compounds should be surer. On the molecules by which we chose the PAW files, r²SCAN's shifts differed on average from those of all-electron PySCF, whose whole core relaxes, by 0.10 eV for B (3%; 5 molecules; 0.12 eV in the final-state part alone), 0.09 eV for Cl (3%; 7 molecules; 0.03 eV in the final-state part alone), 0.34 eV for Ru (5%; 3 molecules; 0.07 eV in the final-state part alone) and 0.15 eV for Al (6%; 6 molecules; 0.09 eV in the final-state part alone). In tests on Al, Cu or Ru, a line moved by 0.02 eV on average and 0.07 at most with the holes twice as far apart, at the same coverage (6 holes, in PBEsol); by 0.01 eV on average and 0.02 at most with a finer k-mesh (6 holes, in PBEsol); by 0.04 eV on average and 0.14 at most with a cutoff of 600 eV and exact projectors (6 holes, in r²SCAN). At the top of a tall species the holes' distance moved one by 0.11 eV. No thicker slab of a metal was tested. No shift of a surface species from a free molecule was checked against measurements, and such a one also has the error of the face's vacuum level. The lines are for this coverage, and include the field of the species in the other cells. In three PBEsol tests outside metals, a quarter of the coverage moved a line by 0.14 to 0.37 eV, or 14 to 27% of the species' change to the vacuum level. A line also depends on its structure: bonds 0.02 Å shorter moved one molecule's Hf 4f by 0.22 eV.", "substrate": {"about": "Its own lines are of a hole in a supercell of 128 atoms of the bulk crystal, at the slab's calculated lattice. The scales' crystals have lattices of their own, so even a pure metal's line can differ a little from the one that sets its scale.", "binding_energy_eV": {"Ru 3d5/2": {"r²SCAN": 278.67, "RPBE": 278.71, "PBEsol": 278.68}, "Al 2p3/2": {"r²SCAN": 71.62, "RPBE": 71.71, "PBEsol": 71.67}}, "clean_face's_work_function_eV": {"r²SCAN": 4.75, "RPBE": 4.58, "PBEsol": 4.8}, "work_function_with_the_species_in_r²SCAN_eV": 4.78}, "lines": [{"line": "B 1s", "atom": "B1", "which_is": "B in BCl2, bonded to 2 Cl, and to 2 Ru of the surface", "atoms_like_it_with_itself": 1, "bond_lengths_ang": {"Cl": [1.86, 1.87], "surface Ru": [2.09, 2.09]}, "height_over_the_clean_face's_outermost_heavy_atom_ang": 1.6, "binding_energy_eV": {"r²SCAN": 190.58, "RPBE": 190.86, "PBEsol": 190.84}, "shifts": [{"from": "free BCl3's B bonded to 3 Cl", "eV": {"r²SCAN": -4.66, "RPBE": -4.54, "PBEsol": -4.34}, "initial-state_part_in_r²SCAN_eV": -1.12, "final-state_part_in_r²SCAN_eV": -3.54}], "in_r²SCAN": {"bader_charge_without_and_with_the_hole_e": [0.84, -0.25], "species'_gain_of_bader_electrons_with_the_hole": 1.3, "correction_for_the_hole's_images_already_included_eV": 0.0}}, {"line": "Cl 2p3/2", "atom": "Cl2", "which_is": "Cl, bonded to Al and 2 Ru of the surface", "atoms_like_it_with_itself": 1, "bond_lengths_ang": {"surface Al": [2.44], "surface Ru": [2.46, 2.47]}, "height_over_the_clean_face's_outermost_heavy_atom_ang": 1.9, "binding_energy_eV": {"r²SCAN": 198.86, "RPBE": 198.91, "PBEsol": 198.98}, "shifts": [{"from": "free BCl3's Cl bonded to B", "eV": {"r²SCAN": -3.27, "RPBE": -3.29, "PBEsol": -3.09}, "initial-state_part_in_r²SCAN_eV": 0.2, "final-state_part_in_r²SCAN_eV": -3.47}], "in_r²SCAN": {"bader_charge_without_and_with_the_hole_e": [-0.62, -0.11], "species'_gain_of_bader_electrons_with_the_hole": 0.56, "correction_for_the_hole's_images_already_included_eV": -0.01}}, {"line": "Cl 2p3/2", "atom": "Cl3", "which_is": "Cl in BCl2, bonded to B, and to Ru of the surface", "atoms_like_it_with_itself": 2, "bond_lengths_ang": {"B": [1.87], "surface Ru": [2.53]}, "height_over_the_clean_face's_outermost_heavy_atom_ang": 2.6, "binding_energy_eV": {"r²SCAN": 199.21, "RPBE": 199.23, "PBEsol": 199.27}, "shifts": [{"from": "free BCl3's Cl bonded to B", "eV": {"r²SCAN": -2.92, "RPBE": -2.97, "PBEsol": -2.8}, "initial-state_part_in_r²SCAN_eV": 0.23, "final-state_part_in_r²SCAN_eV": -3.15}], "in_r²SCAN": {"bader_charge_without_and_with_the_hole_e": [-0.62, -0.06], "species'_gain_of_bader_electrons_with_the_hole": 0.69, "correction_for_the_hole's_images_already_included_eV": -0.02}}, {"line": "Ru 3d5/2", "atom": "Ru4", "which_is": "surface Ru bonded to 6 Al and 4 Ru, and to B and Cl of the species", "atoms_like_it_with_itself": 2, "bond_lengths_ang": {"Al": [2.54, 2.57, 2.63, 2.65, 2.66, 2.67], "Ru": [2.93, 3.02, 3.05, 3.07], "species B": [2.09], "species Cl": [2.57]}, "height_over_the_clean_face's_outermost_heavy_atom_ang": 0.1, "binding_energy_eV": {"r²SCAN": 278.93, "RPBE": 278.95, "PBEsol": 278.93}, "shifts": [{"from": "the substrate's own line", "eV": {"r²SCAN": 0.26, "RPBE": 0.25, "PBEsol": 0.25}, "initial-state_part_in_r²SCAN_eV": 0.27, "final-state_part_in_r²SCAN_eV": -0.01}], "in_r²SCAN": {"bader_charge_without_and_with_the_hole_e": [-1.49, -1.39], "correction_for_the_hole's_images_already_included_eV": 0.0}}, {"line": "Al 2p3/2", "atom": "Al5", "which_is": "surface Al bonded to 6 Ru and 4 Al, and to Cl of the species", "atoms_like_it_with_itself": 1, "bond_lengths_ang": {"Ru": [2.51, 2.53, 2.54, 2.62, 2.64, 2.65], "Al": [2.88, 2.96, 2.96, 2.99], "species Cl": [2.44]}, "height_over_the_clean_face's_outermost_heavy_atom_ang": 0.0, "binding_energy_eV": {"r²SCAN": 72.57, "RPBE": 72.61, "PBEsol": 72.57}, "shifts": [{"from": "the substrate's own line", "eV": {"r²SCAN": 0.95, "RPBE": 0.91, "PBEsol": 0.9}, "initial-state_part_in_r²SCAN_eV": 1.01, "final-state_part_in_r²SCAN_eV": -0.06}], "in_r²SCAN": {"bader_charge_without_and_with_the_hole_e": [1.99, 0.65], "correction_for_the_hole's_images_already_included_eV": 0.0}}, {"line": "Ru 3d5/2", "atom": "Ru6", "which_is": "surface Ru bonded to 6 Al and 4 Ru, and to Cl of the species", "atoms_like_it_with_itself": 2, "bond_lengths_ang": {"Al": [2.52, 2.59, 2.6, 2.6, 2.63, 2.64], "Ru": [2.95, 2.97, 3.0, 3.04], "species Cl": [2.47]}, "height_over_the_clean_face's_outermost_heavy_atom_ang": 0.1, "binding_energy_eV": {"r²SCAN": 278.66, "RPBE": 278.69, "PBEsol": 278.68}, "shifts": [{"from": "the substrate's own line", "eV": {"r²SCAN": -0.01, "RPBE": -0.02, "PBEsol": 0.0}, "initial-state_part_in_r²SCAN_eV": 0.14, "final-state_part_in_r²SCAN_eV": -0.15}], "in_r²SCAN": {"bader_charge_without_and_with_the_hole_e": [-1.53, -1.4], "correction_for_the_hole's_images_already_included_eV": 0.0}}], "agreement_of_the_functionals": {"shifts_whose_sign_they_agree_on": 5, "shifts_whose_sign_they_disagree_on": 0, "other_shifts_within_0.1_eV_of_zero_in_one_or_more": 1, "their_mean_span": "0.13 eV, or 6% of the shifts' mean size"}, "clean_face's_top_atoms'_binding_energies_in_r²SCAN_eV": ["Ru bonded to 6 Al and 4 Ru, 0.0 Å deep: 278.53", "Al bonded to 6 Ru and 4 Al, 0.0 Å deep: 71.71", "Al bonded to 8 Ru and 6 Al, 2.1 Å deep: 71.68", "Ru bonded to 8 Al and 6 Ru, 2.1 Å deep: 278.81"], "structure": {"about": "In Å, with z along the outward normal. The atoms with lines are numbered, and the rest of the species and the slab's nearest atoms follow.", "cell_ang": [[11.907, 0.0, 0.0], [-5.954, 8.42, 0.0], [0.0, 0.0, 19.0]], "atoms": ["B1 0.00 0.00 0.00", "Cl2 -0.02 3.57 0.32", "Cl3 -1.47 0.50 1.04", "Ru4 1.50 0.06 -1.44", "Al5 0.01 2.10 -1.62", "Ru6 1.47 4.30 -1.51", "Cl 1.44 -0.51 1.06", "Ru -1.51 -0.02 -1.44", "Ru -1.48 4.29 -1.52", "Ru 1.48 2.15 -3.66", "Al 2.94 6.35 -1.60", "Ru -1.49 2.15 -3.66", "Al 2.96 2.18 -1.59", "Al -0.01 4.27 -3.64", "Al -0.01 6.43 -1.62", "Al 2.96 4.27 -3.69", "Al 3.00 -2.09 -1.63", "Al -0.02 -2.10 -1.63", "Al -0.01 0.05 -3.64", "Al 2.97 0.06 -3.68", "Ru 4.42 0.06 -1.59", "Ru 4.44 4.26 -1.60", "Al -2.98 2.17 -1.62", "Ru 1.48 6.37 -3.69", "Ru 1.48 -2.04 -3.67"]}, "run_times": ["the ground state of a slab in VASP, in PBEsol and then RPBE and then r²SCAN (68 atoms): 545 s on 16 vCPUs (Intel Xeon).", "a core hole of a slab in VASP, in PBEsol and then RPBE and then r²SCAN, 6 runs (68 atoms): 614 to 1,630 s each on 16 vCPUs (AMD EPYC, Intel Xeon)."]}